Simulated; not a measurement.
{"series": "Ions by the loss of OH from Ir(OH)ₙ, in the gas", "what_changes": "the number of OH ligands, n", "about": "These values are gathered from the members' own records, and the series may have further members that aren't given here. A pair of members is compared in the methods that have both. The methods disagree on it if two put it in opposite orders, each by more than any stated margin, and it's otherwise too close to tell if one is within that margin. Signs are counted likewise. A percentage is null where the mean size is within the margin. Agreement between methods doesn't show that they're right.", "quantities": [{"quantity": "the threshold at 0 K of dissociative attachment, with the electron on what is lost, in eV", "methods_and_checks": ["A threshold is the least energy that an electron has to bring for the parts at rest, with no barrier or resonance calculated, and a negative one means that the step gives out energy. Single points in PySCF, in a triple-zeta basis with diffuse functions (quadruple zeta for CCSD(T)), on ωB97X-D3(BJ) structures, with a shared spin–orbit shift and, unless the value is vertical, zero-point energy. A member may never have been made. Each ion has the lowest form that any start reached. Other isomers weren't searched for, and may lie lower. Thresholds of attachment aren't checked against measurements."], "members": [{"member": "e⁻ + Ir(OH) → Ir + OH⁻", "ωB97M-V": 1.65, "PBE0-D3(BJ)": 1.64, "r²SCAN-D4": 1.88, "B2GP-PLYP-D3(BJ)": 1.57, "CCSD(T)": 1.58}, {"member": "e⁻ + Ir(OH)2 → Ir(OH) + OH⁻", "note": "The quartet of Ir(OH)2 lies too close to its doublet to be sure of its spin. In ωB97M-V, Ir(OH)2 is a mixture of spins (⟨S²⟩ is 0.94, against 0.75 for a pure doublet), and no energy is corrected for that.", "ωB97M-V": 2.21, "PBE0-D3(BJ)": 2.36, "r²SCAN-D4": 2.51, "B2GP-PLYP-D3(BJ)": 2.17, "CCSD(T)": 2.23}, {"member": "e⁻ + Ir(OH)3 → Ir(OH)2 + OH⁻", "note": "The quartet of Ir(OH)2 lies too close to its doublet to be sure of its spin. In ωB97M-V, Ir(OH)2 is a mixture of spins (⟨S²⟩ is 0.94, against 0.75 for a pure doublet), and no energy is corrected for that.", "ωB97M-V": 1.45, "PBE0-D3(BJ)": 1.66, "r²SCAN-D4": 1.71, "B2GP-PLYP-D3(BJ)": 1.63, "CCSD(T)": 1.47}], "agreement": {"margin": 0.05, "all methods": {"on_each_member's_sign": {"agree": 3, "disagree": 0}, "on_each_pair's_order": {"agree": 2, "disagree": 1}}, "PBE0-D3(BJ) against ωB97M-V": {"on_each_member's_sign": {"agree": 3, "disagree": 0}, "on_each_pair's_order": {"agree": 2, "disagree": 0, "too_close_to_tell": 1}, "mean_difference": 0.117, "mean_absolute_difference_as_percent_of_the_mean_size": 7.0, "mean_absolute_difference_in_changes_between_members_as_percent_of_their_mean_size": 28.9}, "r²SCAN-D4 against ωB97M-V": {"on_each_member's_sign": {"agree": 3, "disagree": 0}, "on_each_pair's_order": {"agree": 3, "disagree": 0}, "mean_difference": 0.263, "mean_absolute_difference_as_percent_of_the_mean_size": 14.9, "mean_absolute_difference_in_changes_between_members_as_percent_of_their_mean_size": 9.2}, "B2GP-PLYP-D3(BJ) against ωB97M-V": {"on_each_member's_sign": {"agree": 3, "disagree": 0}, "on_each_pair's_order": {"agree": 2, "disagree": 1}, "mean_difference": 0.02, "mean_absolute_difference_as_percent_of_the_mean_size": 5.6, "mean_absolute_difference_in_changes_between_members_as_percent_of_their_mean_size": 34.2}, "CCSD(T) against ωB97M-V": {"on_each_member's_sign": {"agree": 3, "disagree": 0}, "on_each_pair's_order": {"agree": 3, "disagree": 0}, "mean_difference": -0.01, "mean_absolute_difference_as_percent_of_the_mean_size": 2.1, "mean_absolute_difference_in_changes_between_members_as_percent_of_their_mean_size": 11.8}}}, {"quantity": "the threshold at 0 K of dissociative ionisation, in eV", "methods_and_checks": ["A threshold is the least energy that an electron has to bring for the parts at rest, with no barrier or resonance calculated, and a negative one means that the step gives out energy. Single points in PySCF, in a triple-zeta basis with diffuse functions (quadruple zeta for CCSD(T)), on ωB97X-D3(BJ) structures, with a shared spin–orbit shift and, unless the value is vertical, zero-point energy. A member may never have been made. Each ion has the lowest form that any start reached. Other isomers weren't searched for, and may lie lower. The check that follows covers only the members that are marked as within it. On 16 measured thresholds of dissociative ionisation (of halomethanes, three hydrides and three carbonyls), ωB97M-V is off by a mean of 0.25 eV (2.1%), which passes the limit of 3% that was set beforehand, as do its trends."], "members": [{"member": "e⁻ + Ir(OH) → Ir⁺ + OH + 2 e⁻", "note": "The methods disagree on the spin of Ir⁺: the triplet is lower in ωB97M-V, by up to 0.13 eV. The relaxed Ir⁺ is taken as the quintet in every method.", "ωB97M-V": 12.22, "PBE0-D3(BJ)": 12.08, "r²SCAN-D4": 12.34, "B2GP-PLYP-D3(BJ)": 12.12, "CCSD(T)": 12.02}, {"member": "e⁻ + Ir(OH)2 → Ir(OH)⁺ + OH + 2 e⁻", "note": "The quartet of Ir(OH)2 lies too close to its doublet to be sure of its spin. In ωB97M-V, Ir(OH)2 is a mixture of spins (⟨S²⟩ is 0.94, against 0.75 for a pure doublet), and no energy is corrected for that.", "ωB97M-V": 12.62, "PBE0-D3(BJ)": 12.58, "r²SCAN-D4": 12.85, "B2GP-PLYP-D3(BJ)": 12.64, "CCSD(T)": 12.77}, {"member": "e⁻ + Ir(OH)3 → Ir(OH)2⁺ + OH + 2 e⁻", "note": "The spin–orbit shift, which is only rough for a transition metal's ions, is 0.35 eV for this value.", "ωB97M-V": 11.78, "PBE0-D3(BJ)": 11.85, "r²SCAN-D4": 11.89, "B2GP-PLYP-D3(BJ)": 11.72, "CCSD(T)": 11.7}], "agreement": {"margin": 0.05, "all methods": {"on_each_member's_sign": {"agree": 3, "disagree": 0}, "on_each_pair's_order": {"agree": 3, "disagree": 0}}, "PBE0-D3(BJ) against ωB97M-V": {"on_each_member's_sign": {"agree": 3, "disagree": 0}, "on_each_pair's_order": {"agree": 3, "disagree": 0}, "mean_difference": -0.0367, "mean_absolute_difference_as_percent_of_the_mean_size": 0.7, "mean_absolute_difference_in_changes_between_members_as_percent_of_their_mean_size": 25.0}, "r²SCAN-D4 against ωB97M-V": {"on_each_member's_sign": {"agree": 3, "disagree": 0}, "on_each_pair's_order": {"agree": 3, "disagree": 0}, "mean_difference": 0.153, "mean_absolute_difference_as_percent_of_the_mean_size": 1.3, "mean_absolute_difference_in_changes_between_members_as_percent_of_their_mean_size": 14.3}, "B2GP-PLYP-D3(BJ) against ωB97M-V": {"on_each_member's_sign": {"agree": 3, "disagree": 0}, "on_each_pair's_order": {"agree": 3, "disagree": 0}, "mean_difference": -0.0467, "mean_absolute_difference_as_percent_of_the_mean_size": 0.5, "mean_absolute_difference_in_changes_between_members_as_percent_of_their_mean_size": 14.3}, "CCSD(T) against ωB97M-V": {"on_each_member's_sign": {"agree": 3, "disagree": 0}, "on_each_pair's_order": {"agree": 3, "disagree": 0}, "mean_difference": -0.0433, "mean_absolute_difference_as_percent_of_the_mean_size": 1.2, "mean_absolute_difference_in_changes_between_members_as_percent_of_their_mean_size": 41.7}}}, {"quantity": "the threshold at 0 K of dissociative attachment, with the electron on what remains, in eV", "methods_and_checks": ["A threshold is the least energy that an electron has to bring for the parts at rest, with no barrier or resonance calculated, and a negative one means that the step gives out energy. Single points in PySCF, in a triple-zeta basis with diffuse functions (quadruple zeta for CCSD(T)), on ωB97X-D3(BJ) structures, with a shared spin–orbit shift and, unless the value is vertical, zero-point energy. A member may never have been made. Each ion has the lowest form that any start reached. Other isomers weren't searched for, and may lie lower. Thresholds of attachment aren't checked against measurements."], "members": [{"member": "e⁻ + Ir(OH) → Ir⁻ + OH", "ωB97M-V": 1.96, "PBE0-D3(BJ)": 1.81, "r²SCAN-D4": 1.91, "B2GP-PLYP-D3(BJ)": 1.81, "CCSD(T)": 1.7}, {"member": "e⁻ + Ir(OH)2 → Ir(OH)⁻ + OH", "note": "The quartet of Ir(OH)2 lies too close to its doublet to be sure of its spin. In ωB97M-V, Ir(OH)2 is a mixture of spins (⟨S²⟩ is 0.94, against 0.75 for a pure doublet), and no energy is corrected for that. Its own record has more doubts.", "ωB97M-V": 2.75, "PBE0-D3(BJ)": 2.7, "r²SCAN-D4": 2.81, "B2GP-PLYP-D3(BJ)": 2.67, "CCSD(T)": 2.63}, {"member": "e⁻ + Ir(OH)3 → Ir(OH)2⁻ + OH", "ωB97M-V": 1.27, "PBE0-D3(BJ)": 1.4, "r²SCAN-D4": 1.58, "B2GP-PLYP-D3(BJ)": 1.38, "CCSD(T)": 1.25}], "agreement": {"margin": 0.05, "all methods": {"on_each_member's_sign": {"agree": 3, "disagree": 0}, "on_each_pair's_order": {"agree": 3, "disagree": 0}}, "PBE0-D3(BJ) against ωB97M-V": {"on_each_member's_sign": {"agree": 3, "disagree": 0}, "on_each_pair's_order": {"agree": 3, "disagree": 0}, "mean_difference": -0.0233, "mean_absolute_difference_as_percent_of_the_mean_size": 5.5, "mean_absolute_difference_in_changes_between_members_as_percent_of_their_mean_size": 18.9}, "r²SCAN-D4 against ωB97M-V": {"on_each_member's_sign": {"agree": 3, "disagree": 0}, "on_each_pair's_order": {"agree": 3, "disagree": 0}, "mean_difference": 0.107, "mean_absolute_difference_as_percent_of_the_mean_size": 7.0, "mean_absolute_difference_in_changes_between_members_as_percent_of_their_mean_size": 24.3}, "B2GP-PLYP-D3(BJ) against ωB97M-V": {"on_each_member's_sign": {"agree": 3, "disagree": 0}, "on_each_pair's_order": {"agree": 3, "disagree": 0}, "mean_difference": -0.04, "mean_absolute_difference_as_percent_of_the_mean_size": 5.7, "mean_absolute_difference_in_changes_between_members_as_percent_of_their_mean_size": 17.6}, "CCSD(T) against ωB97M-V": {"on_each_member's_sign": {"agree": 3, "disagree": 0}, "on_each_pair's_order": {"agree": 3, "disagree": 0}, "mean_difference": -0.133, "mean_absolute_difference_as_percent_of_the_mean_size": 6.7, "mean_absolute_difference_in_changes_between_members_as_percent_of_their_mean_size": 16.2}}}]}